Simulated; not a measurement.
{"formula": "V4Zn", "space_group": "I4/mmm", "property": "magnetic ground state among collinear orders", "method": {"name": "r²SCAN", "program": "dft", "known_error": "On metals of V to Ni other than oxides and halides in our tests, it told rightly whether a magnet has a net moment or is an antiferromagnet in 82 of 96, made strong magnets' net moments 14% too large on average, and gave moments to 13 of 22 that have no magnetic order. Its competing phases and elements may have used any of our builds. Put on one zero, their energies agreed within 0.13 meV per atom in nine of ten, but about one magnetic run in fifty ended in another state."}, "notes": ["The moments are spins alone, and a site's is that within a sphere whose radius is about 0.4 of its atom's shortest bond.", "A label such as V1 counts that element's sites, in the structure's order.", "Plain r²SCAN's moments in the antiferromagnetic metals that we tested were about right where the measured ones are large, but 1 to 2 μB too high where those are about 2 μB or less. Plain r²SCAN also gives moments, small or large, to many metals that have no magnetic order."], "caution": "Some of these results are doubtful; see the notes after them.", "values": {"magnetic_order": "antiferromagnetic", "kind_of_order_is_decided_in_this_method": true, "net_moment_μB_per_formula_unit": 0.0, "site_moments_μB": {"V1": [0.31, -0.31], "V2": [1.43, -1.43]}, "list_of_orders": [{"order": "the ground state's order (spins opposed in all of the V2–V2 pairs at 3.04 Å and all at 3.13 Å)", "energy_meV_per_magnetic_atom": -83}, {"order": "spins opposed in all of the V2–V2 pairs at 3.04 Å and none at 3.13 Å", "energy_meV_per_magnetic_atom": -77}, {"order": "spins opposed in none of the V2–V2 pairs at 3.04 Å and all at 3.13 Å (0.6 μB on V)", "energy_meV_per_magnetic_atom": -2.1}, {"order": "parallel spins (0.3 μB on V)", "energy_meV_per_magnetic_atom": 0}]}, "structure": {"cell": {"a": 3.036, "c": 14.903}, "sites": [["V", "4e", 0, 0, 0.2014], ["V", "4e", 0, 0, 0.3951], ["Zn", "2a", 0, 0, 0]], "relaxed_in": "r²SCAN", "starting_structure": "a calculated one from the Alexandria database"}, "ground_state": {"method": "r²SCAN", "program": "dft", "energy_above_hull_meV_per_atom": 17}, "notes_on_the_results": {"notes": ["By their coarse meshes of k-points, the list's energies can be several meV off.", "Spins are opposed in all of the V2–V2 pairs at 3.04 Å and in all at 3.13 Å.", "This is the lowest state found from 24 collinear starts. The list's distances and energies, per magnetic atom, are from rougher runs with fewer k-points, on one structure close to the final one. With the two compared states relaxed and with the full k-points, this state lies 70 meV per magnetic atom below parallel spins. The atoms that count as magnetic here are half of the V.", "In its magnetic order, a distortion strains the crystal by up to 0.6%, which is averaged out in the structure that is given."]}}